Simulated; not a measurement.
{"formula": "ZrPN3", "space_group": "C2/c", "property": "large polarons", "method": {"name": "r²SCAN, by Fröhlich's model and Feynman's solution of it, from the band masses, the Born charges and the vibrations at Γ", "program": "dft", "known_error": "In our tests on six simple semiconductors and halides, the electrons' coupling lay within 20% of the value that follows from measurements in five (listed by Devreese, arXiv:cond-mat/0004497) and was half of it in CuCl (whose measured phonon we took from memory), and holes, edges of d or f bands and compounds of Pb, Bi or Po weren't tested."}, "notes": ["Masses are in electron masses, at the polar phonons' energy from each band edge, and α is the Fröhlich coupling. The model leaves out short-range forces, which can trap a carrier whatever its α.", "Here k is in the reciprocal vectors of the cell that is given.", "The remaining notes are on the crystal's structure and ground state.", "The gap in r²SCAN is typically 20 to 30% too narrow, by our tests."], "values": {"electron_frohlich_coupling": 1.28, "electron_polaron_binding_meV": 104, "electron_polaron_mass_m_e": 1.2, "hole_frohlich_coupling": 1.66, "hole_polaron_binding_meV": 138, "hole_polaron_mass_m_e": 2.1, "mean_longitudinal_polar_phonon_meV": 80}, "structure": {"cell": {"a": 9.821, "b": 8.862, "c": 5.261, "beta": 105.36}, "sites": [["Zr", "4e", 0, 0.1034, 0.25], ["Zr", "4e", 0, 0.6739, 0.25], ["P", "8f", 0.2097, 0.4079, 0.2533], ["N", "8f", 0.1211, 0.1043, 0.6561], ["N", "8f", 0.1285, 0.2578, 0.1343], ["N", "8f", 0.1435, 0.4698, 0.5002]], "relaxed_in": "r²SCAN", "starting_structure": "a calculated one from the Alexandria database"}, "ground_state": {"method": "r²SCAN", "program": "dft", "energy_above_hull_meV_per_atom": 0, "magnetic_order": "none"}, "notes_on_the_results": {"notes": ["ε∞ is 6.62 and ε₀ is 20.5, and 1/ε∞ − 1/ε₀, as a mean over directions, is 0.102. The longitudinal polar modes that screen most lie between 35 and 141 meV. One mean stands for them only roughly.", "Electrons, at a point near k = (0.14, 0, −0.41): the conductivity mass is 0.95, and α uses ⟨√m⟩² = 0.87. Summed over the polar modes, α is 1.28, and with a mean phonon of 80 meV the length √(ħ/2mω) is 7.4 Å. The polaron is bound by 104 meV, and its mass is 1.2. By direction and band, the masses run from about 0.48 to 1.6 or more, so one mass stands for them only roughly.", "Holes, at the zone-boundary point k = (1, 0, 0): the conductivity mass is 1.4, and α uses ⟨√m⟩² = 1.5. Summed over the polar modes, α is 1.66, and with a mean phonon of 81 meV the length √(ħ/2mω) is 5.5 Å. That is only a few atomic spacings, so the model's values are rough. The polaron is bound by 138 meV, and its mass is 2.1. With the band's anisotropy, the coupling adds to the polaron's mass, to first order, as α = 2.06 would in a round band. By direction and band, the masses run from about 0.68 to 4.1 or more, so one mass stands for them only roughly.", "Each band within 0.12 eV of an edge is calculated out to 0.4 Å⁻¹ from it, and interpolated smoothly between the calculated directions. The conductivity mass is from the carriers' mean squared speed in those bands, by Boltzmann's weights. Their kT is set to two fifths of the phonons' energy, so that a parabolic band's current would be carried at that energy.", "For the coupling and the range of masses, a band is taken as a parabola in each direction, which understates α and the polaron's mass where it flattens further out. Where it doesn't reach the phonons' energy, the parabola is fitted where it comes nearest to that, and is rough. In the coupling, a split-off band counts by its Boltzmann factor at 300 K, or is left out if it's over 0.04 eV away and flat in some direction. A polaron's mass is the conductivity mass times the factor that Feynman's whole solution gives for the ellipsoid that best fits its band."]}, "run_times": {"this_property": ["r²SCAN DFPT Γ-point phonons, permittivity and Born charges with their ground state (20 atoms, 75 k-points, further k-points of its own for the field's response): 38 s on 16 vCPUs (AMD EPYC).", "r²SCAN single point with band energies, 2 runs (20 atoms, 48 k-points): 10 s (bands at 105 k-points) and 11 s (bands at 197 k-points) on 16 vCPUs (AMD EPYC).", "r²SCAN single point with band energies (20 atoms, 48 k-points, bands at 1 k-point): 9 s on 4 vCPUs (AMD EPYC).", "Together these used 16 vCPU-minutes."]}}